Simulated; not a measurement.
{"formula": "SrPuI6", "space_group": "C2/c", "property": "magnetic ground state among collinear orders", "method": {"name": "r²SCAN+rVV10", "program": "dft", "known_error": "On compounds of Ce, Yb and the actinides in our tests, it told rightly whether a magnet has a net moment or is an antiferromagnet in 29 of 41, and gave moments to 30 of 43 that have no magnetic order."}, "notes": ["The moments are spins alone, and a site's is that within a sphere whose radius is about 0.4 of its atom's shortest bond.", "A label such as I1 counts that element's sites, in the structure's order.", "The values with spin–orbit coupling rest on a further run, with no atom moved and the spins started along c. All the others leave it out. A small change in an actinide's spin doesn't show that the coupling matters little.", "A partly filled 5f shell has several states in r²SCAN, and a calculation can end in one that is up to 0.1 eV per atom above the lowest, with another gap and another ranking of the magnetic orders.", "The moments on plutonium are the spins alone, without the orbital moment, which opposes the spin and is usually as large or larger. The real moments on plutonium, and their order, may be quite different, or they may vanish.", "r²SCAN puts the filled 5f levels of plutonium too high and the empty ones too low, so the real gap may be much wider than r²SCAN's, as it was by 1.5 to 2 eV in our tests of three dioxides."], "caution": "Some of these results are doubtful; see the notes after them.", "structure": {"cell": {"a": 7.808, "b": 13.481, "c": 14.015, "beta": 100.68}, "sites": [["Sr", "4e", 0, 0.081, 0.25], ["Pu", "4e", 0, 0.416, 0.25], ["I", "8f", 0.1208, 0.2616, 0.1226], ["I", "8f", 0.1048, 0.4223, 0.6262], ["I", "8f", 0.1463, 0.089, 0.6201]], "relaxed_in": "r²SCAN+rVV10", "starting_structure": "a guess, made by putting other elements into another crystal's structure, and relaxing or resizing it with learned potentials"}, "values": {"magnetic_order": "antiferromagnetic", "kind_of_order_is_decided_in_this_method": true, "net_moment_μB_per_formula_unit": 0.0, "site_moments_μB": {"Pu": [4.32, -4.32], "I1": [0.06, -0.06], "I2": [0.07, -0.07], "I3": [0.06, -0.06]}, "with_spin_orbit": {"sizes_of_spin_moments_μB": {"Pu": 4.11}}, "without_it_on_the_same_k_points": {"sizes_of_spin_moments_μB": {"Pu": 4.32}}}, "ground_state": {"method": "r²SCAN+rVV10", "program": "dft", "energy_above_hull_meV_per_atom": 38}, "notes_on_the_results": {"notes": ["By their coarse meshes of k-points, the list's energies can be several meV off.", "Spins are opposed in all of the Pu–Pu pairs at 7.36 Å and in none at 7.79 Å. The spins form alternating (001) layers, 6.9 Å apart. With its spins parallel, the net moment is 4.00 μB per formula unit, which counts the spin outside the spheres too.", "This is the lowest state found from 14 collinear starts. The list's distances and energies, per Pu, are from rougher runs with fewer k-points, on the structure to which parallel spins first relaxed. With the two compared states relaxed and with the full k-points, this state lies 1.3 meV per Pu below parallel spins. The order that is lowest in the list ends 0.3 meV per Pu above this one. The list leaves out further states, from −0.6 up.", "Parallel spins gain 11.0 meV per Pu by a distortion that changes the crystal's symmetry, to which an opposed order led, and the comparison allows for that. Much of that gain may come from another filling of the f orbitals, and not from the atoms' moves.", "A distortion to a lower symmetry strains the crystal by up to 0.7% and shifts atoms by up to 0.03 Å, which is averaged out in the structure that is given."]}}